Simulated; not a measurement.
{"formula": "TiPd5Al4", "space_group": "P4/mmm", "property": "magnetic moments under pressure", "method": {"name": "r²SCAN, from cells of slightly less and more volume with the shape and atoms relaxed, at 0 K", "program": "dft", "known_error": "In our tests of r²SCAN on three strongly magnetic metals, the net moment's fall with pressure was within 12% of the measured one in two of them, but three times too small in YFe₂, and in 29 crystals whose d ln m/d ln V was 1 or more, another meta-GGA found no magnetic order in half, and typically differed by a factor of two in the rest."}, "notes": ["The remaining notes are on the crystal's structure and ground state.", "r²SCAN can give a metal moments that are too large, or that the real one lacks, and can choose the wrong order."], "caution": "The crystal's structure or ground state is in some doubt; see the notes after the results.", "values": {"log_moment_slope_with_log_volume": 1.87, "hydrostatic_bulk_modulus_GPa": 167}, "structure": {"cell": {"a": 2.992, "c": 16.195}, "sites": [["Ti", "1a", 0, 0, 0], ["Pd", "1d", 0.5, 0.5, 0.5], ["Pd", "2h", 0.5, 0.5, 0.1148], ["Pd", "2h", 0.5, 0.5, 0.3054], ["Al", "2g", 0, 0, 0.2073], ["Al", "2g", 0, 0, 0.4027]], "relaxed_in": "r²SCAN", "starting_structure": "a calculated one from the Alexandria database"}, "ground_state": {"method": "r²SCAN", "program": "dft", "energy_above_hull_meV_per_atom": 36, "magnetic_order": "antiferromagnetic", "kind_of_order_is_decided_in_this_method": false}, "notes_on_the_results": {"notes": ["With 2% less and more volume (steps of 0.02 in ln V), and the shape and atoms relaxed, in the same magnetic order, the pressure changes by +3.50 and −3.19 GPa, which is a bulk modulus of 167 GPa. Each 1% of volume changes a by 0.35% and c by 0.30%.", "The integral of the spin density's size, which is 0.11 μB per atom, changes by −3.56% when squeezed and by +3.90% when stretched, so d ln m/d ln V is 1.87.", "The remaining notes are on the crystal's structure and ground state.", "The magnetic order is undecided, since the lowest states are too close to rank with confidence."]}, "run_times": {"this_property": ["r²SCAN relaxation in a fixed cell, 7 runs (20 atoms, 288 k-points, spin-polarised): from 23 s (1 step) to 48 s (3 steps) on 16 vCPUs, summing to 4.2 min."]}}